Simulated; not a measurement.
{"formula": "C41H35FeNP2", "space_group": "P1", "property": "effective masses", "method": {"name": "r²SCAN+rVV10 without spin–orbit coupling or phonons, as the bare bands' conductivity masses, averaged over each edge's carriers at 300 K", "program": "The DFT code and BoltzTraP2 26.3.1"}, "notes": ["A carrier's mass is the harmonic mean over directions.", "The distance to the next band is the least at one k-point, among the states within 0.1 eV of the edge.", "A density-of-states mass gives the effective density of states at 300 K, and can lie under the conductivity mass where a band isn't parabolic.", "Values are capped at 50 mₑ. A heavier mass is only rough, and the interpolation's noise can make it far too light.", "Coordinates of k are in the reciprocal axes of the conventional cell.", "The remaining notes are on the crystal's structure and ground state.", "In a crystal of molecules, the gap in r²SCAN+rVV10 was typically 35 to 45% narrower than by G₀W₀ in our tests."], "values": {"electron_mass_mₑ": 8.2, "electron_masses_by_direction_mₑ": {"at 16° from the normal to the ac plane": 4.9, "at 20° from [101]": 8.8, "at 16° from [10−1]": 20}, "electron_density_of_states_mass_mₑ": 7.5, "effective_density_of_conduction_states_at_300_K_per_cm3": 5.1e+20, "conduction_bottom_at": "zone-boundary point k = (0.5, 0, −0.5)", "distance_to_the_next_conduction_band_eV": 0.01, "hole_mass_mₑ": 25, "hole_masses_by_direction_mₑ": {"at 12° from a": 11, "at 16° from [011]": 36, "at 9° from [01−1]": "over 50"}, "hole_density_of_states_mass_mₑ": 11, "effective_density_of_valence_states_at_300_K_per_cm3": 8.9e+20, "valence_top_at": "zone-boundary point k = (0.5, 0, 0)", "distance_to_the_next_valence_band_eV": 0.39}, "structure": {"cell": {"a": 9.251, "b": 10.229, "c": 10.223, "alpha": 112.95, "beta": 111.93, "gamma": 98.11}, "sites": [["N", "1a", -0.0035, -0.0112, -0.0002], ["H", "1a", 0.0134, 0.2767, 0.4537], ["H", "1a", 0.0314, 0.0189, 0.2734], ["H", "1a", 0.0307, 0.7912, 0.6829], ["H", "1a", 0.0726, 0.4192, 0.099], ["H", "1a", 0.105, 0.0715, 0.4807], ["H", "1a", 0.1323, 0.6991, 0.8889], ["H", "1a", 0.1625, 0.4662, 0.4408], ["H", "1a", 0.1879, 0.6681, 0.1302], ["H", "1a", 0.1973, 0.8902, 0.4483], ["H", "1a", 0.2164, 0.3049, 0.7507], ["H", "1a", 0.2109, 0.2892, 0.2545], ["H", "1a", 0.3308, 0.7167, 0.5074], ["H", "1a", 0.3437, 0.7327, 0.811], ["H", "1a", 0.3405, 0.1945, 0.0818], ["H", "1a", 0.3533, 0.3468, 0.5422], ["H", "1a", 0.3875, 0.9673, 0.8464], ["H", "1a", 0.4059, 0.91, 0.2888], ["H", "1a", 0.4707, 0.6185, 0.6402], ["H", "1a", 0.5046, 0.4643, 0.8689], ["H", "1a", 0.4938, 0.6597, 0.2189], ["H", "1a", 0.5022, 0.8431, 0.1078], ["H", "1a", 0.5337, 0.0666, 0.6106], ["H", "1a", 0.5955, 0.1392, 0.1825], ["H", "1a", 0.6169, 0.3061, 0.649], ["H", "1a", 0.6766, 0.1253, 0.9604], ["H", "1a", 0.679, 0.666, 0.4982], ["H", "1a", 0.7027, 0.9184, 0.7395], ["H", "1a", 0.736, 0.3766, 0.9738], ["H", "1a", 0.7529, 0.6096, 0.7642], ["H", "1a", 0.7204, 0.5617, 0.2393], ["H", "1a", 0.8327, 0.1478, 0.2736], ["H", "1a", 0.8543, 0.3877, 0.2991], ["H", "1a", 0.9084, 0.7152, 0.0571], ["H", "1a", 0.9055, 0.198, 0.8265], ["H", "1a", 0.9672, 0.4795, 0.6174], ["Fe", "1a", 0.7377, 0.9387, 0.4823], ["C", "1a", 0.0141, 0.9476, 0.8853], ["C", "1a", 0.0319, 0.9066, 0.743], ["C", "1a", 0.0506, 0.4316, 0.9933], ["C", "1a", 0.0852, 0.5887, 0.8751], ["C", "1a", 0.1022, 0.5417, 0.4114], ["C", "1a", 0.1156, 0.5719, 1.0108], ["C", "1a", 0.1146, 0.0304, 0.7254], ["C", "1a", 0.1207, 0.7808, 0.4153], ["C", "1a", 0.197, 0.6822, 0.4501], ["C", "1a", 0.2808, 0.123, 0.7876], ["C", "1a", 0.3167, 0.2643, 0.7941], ["C", "1a", 0.3288, 0.2734, 0.304], ["C", "1a", 0.4137, 0.0755, 0.8496], ["C", "1a", 0.4004, 0.2178, 0.2057], ["C", "1a", 0.4073, 0.3043, 0.4633], ["C", "1a", 0.4791, 0.3544, 0.862], ["C", "1a", 0.4682, 0.7305, 0.866], ["C", "1a", 0.4795, 0.8778, 0.3736], ["C", "1a", 0.5266, 0.7468, 0.338], ["C", "1a", 0.5387, 0.6656, 0.7695], ["C", "1a", 0.5479, 0.9619, 0.5445], ["C", "1a", 0.5759, 0.1652, 0.9151], ["C", "1a", 0.5466, 0.1882, 0.2643], ["C", "1a", 0.5563, 0.2796, 0.5238], ["C", "1a", 0.5566, 0.7913, 0.0323], ["C", "1a", 0.6097, 0.3055, 0.922], ["C", "1a", 0.6228, 0.7489, 0.4854], ["C", "1a", 0.6351, 0.8824, 0.6127], ["C", "1a", 0.6265, 0.2186, 0.4243], ["C", "1a", 0.6972, 0.6602, 0.8388], ["C", "1a", 0.7156, 0.7859, 0.1027], ["C", "1a", 0.7847, 0.7194, 0.0042], ["C", "1a", 0.8544, 0.5967, 0.2991], ["C", "1a", 0.9196, 0.1658, 0.3915], ["C", "1a", 0.9275, 0.3226, 0.7039], ["C", "1a", 0.9303, 0.4981, 0.3333], ["C", "1a", 0.9562, 0.3076, 0.8405], ["C", "1a", 0.9487, 0.7398, 0.3415], ["C", "1a", 0.9524, 0.9816, 0.6376], ["C", "1a", 0.9917, 0.4647, 0.7224], ["C", "1a", 0.9962, 0.0408, 0.3688], ["P", "1a", 0.8015, 0.1583, 0.503], ["P", "1a", 0.8412, 0.8723, 0.3214]], "relaxed_in": "r²SCAN+rVV10", "starting_structure": "a measured one from the Crystallography Open Database"}, "ground_state": {"method": "r²SCAN+rVV10", "program": "dft", "energy_above_hull_meV_per_atom": 211, "magnetic_order": "none"}, "notes_on_the_results": {"notes": ["Holes, whose edge lies at the zone-boundary point k = (0.5, 0, 0): 10.7 mₑ at 12° from a, 36.0 at 16° from [011] and 1700 at 9° from [01−1], with a harmonic mean of 24.7. Their density-of-states mass, with all bands and valleys, is 10.8 mₑ. At the edge's own wavevector, the next band lies 0.45 eV lower. Among the states within 0.1 eV of the edge, that vertical distance falls to about 0.39 eV.", "The remaining notes are on the crystal's structure and ground state.", "Its volume ends 7% smaller than in the measured structure from which it began. The calculation leaves out thermal and zero-point expansion."], "on_the_method": {"known_error": "We have no test on crystals of molecules or on bands as narrow as its electrons' and holes', whose masses depend strongly on the functional, and whose real carriers often hop as small polarons."}}, "run_times": {"this_property": ["r²SCAN+rVV10 single point with band energies, 6 runs (80 atoms, 18 k-points): from 14 s (bands at 1 k-point) to 2.7 min (bands at 320 k-points) on 16 vCPUs (AMD EPYC), summing to 8.9 min.", "BoltzTraP2, band interpolation and Boltzmann transport (80 atoms, 8 bands, 323 irreducible k-points): 4 s on 4 vCPUs (AMD EPYC).", "Together these used 2.4 vCPU-hours."]}}